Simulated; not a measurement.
{"formula": "AgZn4Al7", "space_group": "P-3m1", "property": "orbital make-up of the electronic states", "method": {"name": "r²SCAN, with Löwdin's projections of the states", "program": "our DFT code", "known_error": "In our tests on 61 crystals, our DFT code and VASP agreed within 0.05 eV on a centre and 1 point on a share nine times in ten, but another choice of orbitals often changes a share by 10 to 60% of itself, and typically moves a centre by 0.1 eV, or by 0.3 for an early metal's d and 0.7 for a metal's p."}, "notes": ["Our DFT code projects the states on free atoms' orbitals, made orthogonal by Löwdin's method, and our own script averages over energy, so counts and shares are approximate.", "A shell's centre is the mean energy of the middle 80% of its filled states, over all its element's atoms, and its marks are the means around their 10% and 90% points. Its count includes its share of the bonds, so a formally empty shell has one too.", "In our tests against measurement (in arXiv:1505.05245 and arXiv:2007.11150), r²SCAN put the d states of Zn and Cd 1.6 to 3.2 eV too high.", "Energies are from the Fermi level, and states are counted down to −12 eV, or −17 for Zn 3d and Al 3p. A shell may have gaps between its marks, so its centre is a mean and needn't be a level. Weight in a distant band can pull a mark far out, and the centre too.", "Densities of states are of both spins, and are converged to about 5%, except beside narrow peaks and in dips. Those at the Fermi level are averaged over about 0.1 eV, so beside a steep edge they take in its tail."], "caution": "Some of these results are doubtful; see the notes after them.", "values": {"filled_shells": {"Ag 4d": {"electrons_per_atom": 9.8, "centre_eV": -5.79, "lower_mark_eV": -7.1, "upper_mark_eV": -4.2}, "Zn 3d": {"electrons_per_atom": 9.9, "centre_eV": -7.93, "lower_mark_eV": -8.4, "upper_mark_eV": -7.5}, "Al 3p": {"electrons_per_atom": 2.5, "centre_eV": -4.47, "lower_mark_eV": -8.9, "upper_mark_eV": -0.9}}, "states_at_the_fermi_level_per_eV_per_atom": 0.31, "mean_states_per_eV_per_atom_in_ranges_from_the_fermi_level": {"−1.5 to 0 eV": 0.31, "−0.3 to 0 eV": 0.32, "0 to 0.3 eV": 0.3, "0 to 1.5 eV": 0.33}, "shares_at_the_fermi_level_percent": {"Al 3p": 48, "Ag 4d": 1, "Zn 3d": 1, "the rest": 49}, "states_at_the_fermi_level_per_eV_per_atom_of_its_element": {"Ag 4d": 0.054, "Zn 3d": 0.012, "Al 3p": 0.25}}, "structure": {"cell": {"a": 2.853, "c": 26.601}, "sites": [["Ag", "1a", 0, 0, 0], ["Zn", "2d", "1/3", "2/3", 0.1669], ["Zn", "2d", "1/3", "2/3", 0.4171], ["Al", "1b", 0, 0, 0.5], ["Al", "2c", 0, 0, 0.2493], ["Al", "2d", "1/3", "2/3", 0.6656], ["Al", "2d", "1/3", "2/3", 0.9151]], "relaxed_in": "r²SCAN", "starting_structure": "a calculated one from the Alexandria database"}, "ground_state": {"method": "r²SCAN", "program": "our DFT code", "energy_above_hull_meV_per_atom": 37, "magnetic_order": "none"}, "notes_on_the_results": {"notes": ["Within 1.5 eV of the Fermi level the density of states, per eV and atom and averaged over about 0.1 eV, is highest (0.39) at +0.90 eV. Within 1.5 eV of the Fermi level it is lowest (0.28) at −1.20 eV.", "The rest of the states lies in shells that aren't named, such as most elements' outer s, or in no orbital, as between the atoms. At the Fermi level it is so large that the named shells are a poor description. Most metals' empty p shells aren't projected on, so their neighbours' counts and shares take in part of that weight."]}, "run_times": {"this_property": ["Our DFT code, r²SCAN single point with density of states (12 atoms, 588 k-points, 2,028-point k-mesh for the density of states): 15 s on 16 vCPUs (AMD EPYC)."]}}